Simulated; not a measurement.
{"molecule": "InMe2(O2CH)", "what": "The cross section and rate for the ionisation of (formato)dimethylindium by electrons, with its polarisability, in the gas", "formula": "C3H7InO2", "ligands": {"Me": "methyl", "O2CH": "formato"}, "about": "Each species is calculated as one molecule in vacuum, in its lowest form found. Molecules are chosen to fill series, and some have never been made.", "series": ["The ions of MMe2(O2CH), in the gas", "The ions of InMe2X, in the gas", "The ions of InMeₙ(O2CH), in the gas", "The ions of InMe₃₋ₙ(O2CH)ₙ, in the gas"], "method": {"structure": "The lowest form found of the neutral, a singlet, from starts that the learned potential OrbMol-v2 proposed. It was relaxed in ωB97X-D3(BJ), in PySCF.", "cross_section": "The binary-encounter-Bethe (BEB) model of Kim and Rudd (Phys. Rev. A 50, 3954), a formula with no fitted constant, on the binding and kinetic energies of Hartree–Fock orbitals from PySCF 2.15.1. Those are in def2-TZVP. The level with the largest share (100%) of the orbital that ωB97X-D3(BJ)'s ion lacks is moved to ωB97M-V's vertical ionisation energy, as is any that lies above that, and the others keep Hartree–Fock's energies, which are often too deep. The rates depend strongly on those levels, so they're rougher than the peak. It's the total over all the ions that a collision gives, but leaves out excitation followed by autoionisation. Orbitals of like energies are listed together. Atoms beyond Ne have that basis uncontracted, and SBKJC core potentials, after Huo and Kim (Chem. Phys. Lett. 319, 576). Ionisation from those cores is left out.", "on_G₀W₀'s_levels": "The same sum, on ωB97X-D3(BJ)'s orbitals in that basis, with their binding energies from PySCF's G₀W₀ (density-fitted, by analytic continuation), and with no level moved. Each estimates a band of the photoelectron spectrum, without spin–orbit coupling, though beyond about 20 eV a real band often breaks up into satellites. Levels that DFT puts deeper than 40 eV only keep DFT's energies, and are marked so. A level's make-up is Löwdin's, in the free atoms' orbitals.", "dipole_and_polarisability": "ωB97M-V without its VV10 term, in PySCF, with all electrons in x2c-TZVPPall and diffuse functions. The polarisability is the electronic part alone, from the dipole in small static fields."}, "checks_against_measurements": ["On 13 measured peak cross sections of main-group molecules (etchants, CO2 and halides of Si, Ga, Ge and Sn), BEB on Hartree–Fock's levels is off by a mean of 1.54 Å² (20.6%), and it misses the limits that were set beforehand (20% in values, 50% in their differences, and 85% of those with the right sign). Its mean signed error is -9.8%, and its largest is 3.71 Å². Its differences between related molecules are 38% off, and 10 of the 11 that are clearly not zero have the right sign. On those 13, BEB on G₀W₀'s levels is off by 22.7%, and misses the limits too. On 7 more (alcohols, oxides of nitrogen and C2H2), which are too few to judge, the two are off by 12.5% and 20.6%, or 16.1% and 19.5% with a rough value for SiMe4.", "The rates, and the cross sections away from the peak, aren't checked.", "On 240 measured photoelectron bands up to 20 eV, of 50 small closed-shell molecules with no metal (matched in order), G₀W₀ is off by a mean of 0.24 eV (1.6%) and at most 1.0 eV, which passes the limit of 3% that was set beforehand. On 58 measured first bands of closed shells, many with heavy atoms, G₀W₀ is off by a mean of 0.15 eV (1.3%) and at most 0.5 eV, which passes the limit of 3% that was set beforehand. Radicals' aren't checked.", "On 16 measured polarisabilities (of hydrides, halides, three metallocenes and OsO4), ωB97M-V is off by a mean of 0.31 Å³ (3.6%), which passes the limit of 6% that was set beforehand, as do its trends. It had no case like this one, so this counts as unchecked."], "vertical_ionisation_energy_eV": {"ωB97M-V": 9.9, "PBE0-D3(BJ)": 9.66, "r²SCAN-D4": 9.49, "B2GP-PLYP-D3(BJ)": 9.79, "CCSD(T)": 9.91}, "Hartree–Fock_orbitals_[binding_eV,kinetic_eV,electrons]": [[10.4, 31.2, 2, "moved to the ionisation energy"], [11.6, 43.0, 2], [12.5, 61.2, 2], [12.9, 67.0, 2], [14.4, 37.4, 2], [14.9, 26.3, 8], [16.6, 46.5, 2], [17.8, 63.0, 2], [19.0, 56.4, 2], [22.4, 49.9, 2], [24.7, 43.5, 2], [24.8, 38.4, 2], [27.8, 120.3, 8], [28.2, 108.1, 2], [36.0, 77.1, 2], [39.2, 67.6, 2], [97.2, 89.6, 6], [144.4, 59.7, 2], [306.6, 436.0, 6], [559.3, 794.4, 4]], "BEB_cross_section_Å²": {"10 eV": 0.013, "12 eV": 0.324, "15 eV": 1.24, "20 eV": 4.03, "30 eV": 8.34, "50 eV": 12.5, "70 eV": 13.7, "100 eV": 13.8, "200 eV": 11.5, "500 eV": 7.13, "1000 eV": 4.43}, "its_peak": {"eV": 85, "Å²": 13.9}, "BEB_rate_coefficient_for_Maxwellian_electrons_m³_per_s": {"kT = 2 eV": {"value": 2.2e-16, "with_the_methods'_highest_and_lowest_ionisation_energies": [2.2e-16, 2.6e-16]}, "kT = 3 eV": {"value": 2e-15, "with_the_methods'_highest_and_lowest_ionisation_energies": [2e-15, 2.2e-15]}, "kT = 5 eV": {"value": 1.4e-14, "with_the_methods'_highest_and_lowest_ionisation_energies": [1.4e-14, 1.5e-14]}, "kT = 10 eV": {"value": 8.3e-14, "with_the_methods'_highest_and_lowest_ionisation_energies": [8.3e-14, 8.5e-14]}}, "on_G₀W₀'s_levels": {"G₀W₀_levels_[binding_eV,kinetic_eV,electrons,make-up]": [[10.0, 32.5, 2, "79% C 2p"], [10.7, 50.0, 2, "46% O 2p, 29% C 2p"], [11.2, 66.3, 4, "98% O 2p"], [13.5, 33.1, 2, "36% C 2p, 30% In 5s"], [14.1, 27.0, 8, "58% C 2p, 37% H 1s"], [15.1, 46.2, 2, "58% O 2p, 37% C 2p"], [15.8, 64.2, 2, "71% O 2p"], [16.7, 60.0, 2, "58% O 2p"], [20.0, 48.5, 2, "23% C 2p, 22% O 2p"], [21.9, 42.2, 2, "46% C 2s, 36% H 1s"], [21.9, 48.5, 2, "41% C 2s, 33% H 1s"], [24.3, 117.8, 8, "96% In 4d"], [24.6, 102.0, 2, "82% In 4d"], [30.3, 78.5, 2, "67% O 2s, 27% C 2p"], [33.2, 67.9, 2, "54% O 2s, 24% C 2s"], [85.0, 89.8, 6, "100% In 4p", "DFT's"], [128.1, 60.5, 2, "99% In 4s", "DFT's"], [280.5, 435.5, 6, "99% C 1s", "DFT's"], [522.9, 793.8, 4, "100% O 1s", "DFT's"]], "BEB_cross_section_Å²": {"10 eV": 0.000996, "12 eV": 0.473, "15 eV": 1.81, "20 eV": 5.09, "30 eV": 10.0, "50 eV": 14.5, "70 eV": 15.7, "100 eV": 15.7, "200 eV": 13.0, "500 eV": 7.99, "1000 eV": 4.94}, "its_peak": {"eV": 82, "Å²": 15.9}, "BEB_rate_coefficient_for_Maxwellian_electrons_m³_per_s": {"kT = 2 eV": 2.9e-16, "kT = 3 eV": 2.6e-15, "kT = 5 eV": 1.8e-14, "kT = 10 eV": 1e-13}, "agreement": "Its first level, at 9.99 eV, is 1% above ωB97M-V's vertical ionisation energy without its spin–orbit shift. Its peak is 14% above that on Hartree–Fock's levels, and its rate at kT = 3 eV is 31% above theirs."}, "in_ωB97M-V": {"dipole_moment_D": 1.38, "mean_polarisability_Å³": 11.6}, "atoms_in_ωB97X-D3(BJ)_Å": "In 0.000 0.000 0.000; C -0.327 -0.298 2.075; H -1.148 -1.017 2.209; H -0.596 0.646 2.573; H 0.576 -0.698 2.561; C 1.181 1.104 -1.374; H 1.013 2.185 -1.257; H 2.253 0.904 -1.224; H 0.907 0.812 -2.398; O -0.468 -1.967 -1.002; C -1.606 -1.525 -1.323; O -1.982 -0.359 -1.017; H -2.296 -2.180 -1.892", "run_times": ["ωB97X-D3(BJ) relaxations of a neutral species, with its vibrations, and its single points in four functionals and with spin–orbit coupling, and its ions at that structure, its Hartree–Fock orbitals and its dipole in small fields, in PySCF (13 atoms): 408 s on 8 vCPUs (Intel Xeon).", "ωB97X-D3(BJ) single points of a neutral and its cation, with the neutral's Hartree–Fock orbitals and G0W0 levels, in PySCF (13 atoms): 48 s on 4 vCPUs (AMD EPYC)."]}